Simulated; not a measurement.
{"formula": "Ag3MoO3F3", "space_group": "R3", "property": "Pockels effect", "method": {"name": "r²SCAN perturbation theory for χ⁽²⁾, the Raman tensors, the Born charges and the vibrations at Γ, in a clamped cell at 0 K and at low optical frequency", "program": "The DFT code, with our own scripts for combining those by Veithen, Gonze and Ghosez's formula", "known_error": "In our tests on ten bulk crystals with gaps over 1.5 eV in r²SCAN, a main entry was typically 16% from the measured one and 0.6 to 1.3 times it, but three or four times off against films of AlN and GaN, and other entries were rougher."}, "notes": ["r is in Voigt's notation, with x along a and z along c. Symmetry gives the entries that aren't listed, and all change sign in the inverted crystal.", "Each largest value is over all polarisations of the light and directions of the field. The field's sense, which isn't given, is the one that makes r positive, and its parts' signs follow that.", "A field E changes the refractive index n by −n³rE/2.", "The remaining notes are on the crystal's structure and ground state.", "r²SCAN puts Cu's and Ag's filled d levels too high, so such a compound's gap is typically 0.8 to 1.5 eV too narrow, and can close."], "structure": {"cell": {"a": 5.918, "c": 13.725}, "sites": [["Ag", "3a", 0, 0, 0], ["Ag", "3a", 0, 0, 0.2258], ["Ag", "3a", 0, 0, 0.4858], ["Mo", "3a", 0, 0, 0.7522], ["O", "9b", 0.0285, 0.2842, 0.8062], ["F", "9b", 0.0928, 0.6929, 0.313]], "relaxed_in": "r²SCAN", "starting_structure": "a calculated one from the Open Quantum Materials Database"}, "values": {"largest_r_pm_per_V": 6.87, "largest_n3r_pm_per_V": 48.1, "largest_n3r_over_the_permittivity_along_the_field_pm_per_V": 2.95, "of_the_largest_r": {"light_polarised": "along c", "field": "along c", "electrons_part_pm_per_V": 2.46, "ions_part_pm_per_V": 4.41, "clamped_permittivity_along_the_field": 19.7, "vibrations_that_give_most": [{"frequency_cm-1": 35, "part_pm_per_V": 4.87, "kinetic_energy": "80% on Ag"}, {"frequency_cm-1": 86, "part_pm_per_V": -0.79, "kinetic_energy": "57% on Ag, 15% on Mo, 15% on F and 13% on O"}]}, "of_the_largest_n3r_over_the_permittivity": {"light_polarised": "at θ = 65° from z and φ = 18° from x", "field": "at θ = 71° from z and φ = −120° from x", "refractive_index": 2.123, "r_pm_per_V": 4.04, "electrons_part_pm_per_V": 1.03, "ions_part_pm_per_V": 3.02, "clamped_permittivity_along_the_field": 13.1, "vibrations_that_give_most": [{"frequency_cm-1": 50, "part_pm_per_V": 2.38, "kinetic_energy": "38% on Ag, 36% on O and 24% on F"}, {"frequency_cm-1": 86, "part_pm_per_V": 0.67, "kinetic_energy": "57% on Ag, 15% on Mo, 15% on F and 13% on O"}]}, "r_pm_per_V": {"r33": 6.87, "r22": 2.62, "r13": 1.7, "r51": -1.17, "r41": 1.09, "r11": 0.25}, "electrons_parts_pm_per_V": {"r33": 2.46, "r22": 0.71, "r13": -0.9, "r51": -1.16, "r41": 0.0, "r11": -0.53}, "ions_parts_pm_per_V": {"r33": 4.41, "r22": 1.91, "r13": 2.6, "r51": -0.01, "r41": 1.09, "r11": 0.79}, "refractive_indices_for_light_polarised": {"across c": 2.177, "along c": 1.913}}, "ground_state": {"method": "r²SCAN", "program": "dft", "energy_above_hull_meV_per_atom": 0, "magnetic_order": "none"}, "notes_on_the_results": {"notes": ["The electrons' response keeps r²SCAN's own gap, which is about 2.2 eV on its k-mesh, though a mesh can miss the band edges. The cell is clamped, as above its acoustic resonances, so the part that a piezoelectric strain adds is left out.", "An assumed error of 0.06 eV/Å² in the force constants could change the largest r by about 1.04 pm/V.", "The product n³r is largest for about the same light and field as r.", "An assumed error of 0.06 eV/Å² in the force constants could change the r in the largest n³r over the permittivity by about 0.70 pm/V."]}, "run_times": {"this_property": ["r²SCAN DFPT Raman tensors and χ⁽²⁾ with their ground state (10 atoms, 4×4×4 k-mesh, further k-points of its own for the field's response): 80 s on 16 vCPUs (AMD EPYC).", "r²SCAN DFPT Γ-point phonons, permittivity and Born charges with their ground state (10 atoms, 5×5×5 k-mesh, further k-points of its own for the field's response): 29 s on 16 vCPUs (AMD EPYC).", "Together these used 29 vCPU-minutes."]}}